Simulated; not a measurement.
{"formula": "AgGa5S8", "space_group": "P-42m", "property": "band gap under pressure", "method": {"name": "r²SCAN, from cells of slightly less and more volume with the shape and atoms relaxed, at 0 K", "program": "dft", "known_error": "In our tests of r²SCAN on nine mostly stiff crystals without moments, the gap's dE/d ln V was on average 1.0 eV from the measured one and its dE/dP 7 meV per GPa, though a soft crystal's error per GPa can be many times that."}, "notes": ["The remaining notes are on the crystal's structure and ground state.", "r²SCAN puts Cu's and Ag's filled d levels too high, so such a compound's gap is typically 0.6 to 1.1 eV too narrow, and can close."], "values": {"gap_slope_with_pressure_meV_per_GPa": 42.3, "gap_slope_with_log_volume_eV": -1.83, "least_direct_gap_slope_with_log_volume_eV": -2.03, "hydrostatic_bulk_modulus_GPa": 43.3}, "structure": {"cell": {"a": 5.202, "c": 11.288}, "sites": [["Ag", "1a", 0, 0, 0], ["Ga", "1b", 0.5, 0.5, 0.5], ["Ga", "4m", 0, 0.5, 0.2602], ["S", "4n", 0.2391, 0.2391, 0.3892], ["S", "4n", 0.2624, 0.2624, 0.854]], "relaxed_in": "r²SCAN", "starting_structure": "a calculated one, made by putting other elements into a structure from the Materials Project or the Crystallography Open Database and relaxing it with the learned potential PET-OMat"}, "ground_state": {"method": "r²SCAN", "program": "dft", "energy_above_hull_meV_per_atom": 6, "band_gap_eV": 1.66, "magnetic_order": "none"}, "notes_on_the_results": {"notes": ["With 2% less and more volume (steps of 0.02 in ln V), and the shape and atoms relaxed, the pressure changes by +0.90 and −0.83 GPa, which is a bulk modulus of 43.3 GPa. Each 1% of volume changes a by 0.24% and c by 0.52%.", "The r²SCAN gap changes by +35 meV when squeezed and by −38 meV when stretched, so dE/d ln V is −1.83 eV and dE/dP is 42.3 meV per GPa.", "The least direct gap changes by +40 meV when squeezed and by −41 meV when stretched, so its dE/d ln V is −2.03 eV and its dE/dP is 46.9 meV per GPa."]}, "run_times": {"this_property": ["r²SCAN relaxation in a fixed cell, 5 runs (14 atoms, 128 k-points): from 12 s (1 step) to 28 s (5 steps) on 16 vCPUs (AMD EPYC), summing to 97 s.", "r²SCAN single point with band energies, 3 runs (14 atoms, 32 k-points, bands at 15 k-points): 11 to 23 s each on 4 vCPUs (AMD EPYC), summing to 45 s.", "Together these used 29 vCPU-minutes."]}}